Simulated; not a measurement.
{"series": "Core levels of the products of the adsorption of CF3COOH on monoclinic HfO₂(-111)", "what_changes": "how the surface is ended", "about": "These values are gathered from the members' own records, and the series may have further members that aren't given here. A pair of members is compared in the methods that have both. The methods disagree on it if two put it in opposite orders, each by more than any stated margin, and it's otherwise too close to tell if one is within that margin. Signs are counted likewise. A percentage is null where the mean size is within the margin. Agreement between methods doesn't show that they're right.", "quantities": [{"quantity": "O 1s binding energy from the clean face's vacuum level, in eV", "methods_and_checks": ["Plane-wave PAW DFT in VASP 6.6.1, as the difference of total energies with and without a core hole, corrected on a surface for the hole's periodic images. Each functional takes the same structure, which r²SCAN+rVV10 in our DFT code relaxed, mostly from a learned potential's proposal. Each element's binding energies are tied to one measured line, so the functionals' agreement on their size shows little, and it's their changes between members that test them. The runs have a frozen core, and on our test molecules r²SCAN's 2p shifts of Al, Si, P and S were on average 6 to 7% larger than all-electron PySCF's, by up to 0.6 eV, and some metals' were off by as large a share or more. A small shift whose initial- and final-state parts nearly cancel can be off by a larger one. A member with unlike atoms of an element gives the sort that its note names. Unless the quantity names an element, that atom can be of another element from one member to the next, as the one that binds comes first. Outside metals each face has its own zero, its vacuum level, so a change of binding energy between faces includes that of their potentials, and spectra wouldn't show it as it stands. Members can differ in their site and coverage, and their own records have the known errors."], "members": [{"member": "bare monoclinic HfO₂(-111)", "note": "1s of O in C2F3O2, bonded to C, and to Hf of the surface; its sort is unchecked against measurements", "r²SCAN": 537.71, "HSE06": 537.7, "PBEsol": 537.72}, {"member": "hydroxylated monoclinic HfO₂(-111), with 2.3 terminal OH and 2.3 bridging OH per nm²", "note": "1s of O in C2F3O2, bonded to C, and to Hf of the surface; its sort is unchecked against measurements", "r²SCAN": 537.7, "HSE06": 537.69, "PBEsol": 537.66}], "agreement": {"margin": 0.1, "all methods": {"on_each_member's_sign": {"agree": 2, "disagree": 0}, "on_each_pair's_order": {"agree": 0, "disagree": 0, "too_close_to_tell": 1}}, "HSE06 against r²SCAN": {"on_each_member's_sign": {"agree": 2, "disagree": 0}, "on_each_pair's_order": {"agree": 0, "disagree": 0, "too_close_to_tell": 1}, "mean_difference": -0.01, "mean_absolute_difference_as_percent_of_the_mean_size": 0.0, "mean_absolute_difference_in_changes_between_members_as_percent_of_their_mean_size": null}, "PBEsol against r²SCAN": {"on_each_member's_sign": {"agree": 2, "disagree": 0}, "on_each_pair's_order": {"agree": 0, "disagree": 0, "too_close_to_tell": 1}, "mean_difference": -0.015, "mean_absolute_difference_as_percent_of_the_mean_size": 0.0, "mean_absolute_difference_in_changes_between_members_as_percent_of_their_mean_size": null}}}, {"quantity": "shift from free CF3COOH's O bonded to C, in eV", "methods_and_checks": ["Plane-wave PAW DFT in VASP 6.6.1, as the difference of total energies with and without a core hole, corrected on a surface for the hole's periodic images. Each functional takes the same structure, which r²SCAN+rVV10 in our DFT code relaxed, mostly from a learned potential's proposal. Each element's binding energies are tied to one measured line, so the functionals' agreement on their size shows little, and it's their changes between members that test them. The runs have a frozen core, and on our test molecules r²SCAN's 2p shifts of Al, Si, P and S were on average 6 to 7% larger than all-electron PySCF's, by up to 0.6 eV, and some metals' were off by as large a share or more. A small shift whose initial- and final-state parts nearly cancel can be off by a larger one. A member with unlike atoms of an element gives the sort that its note names. Unless the quantity names an element, that atom can be of another element from one member to the next, as the one that binds comes first. Outside metals each face has its own zero, its vacuum level, so a change of binding energy between faces includes that of their potentials, and spectra wouldn't show it as it stands. Members can differ in their site and coverage, and their own records have the known errors."], "members": [{"member": "bare monoclinic HfO₂(-111)", "note": "1s of O in C2F3O2, bonded to C, and to Hf of the surface; counted from free CF3COOH's O bonded to C; its sort is unchecked against measurements", "r²SCAN": -1.75, "HSE06": -1.79, "PBEsol": -1.77}, {"member": "hydroxylated monoclinic HfO₂(-111), with 2.3 terminal OH and 2.3 bridging OH per nm²", "note": "1s of O in C2F3O2, bonded to C, and to Hf of the surface; counted from free CF3COOH's O bonded to C; its sort is unchecked against measurements", "r²SCAN": -1.77, "HSE06": -1.8, "PBEsol": -1.82}], "agreement": {"margin": 0.1, "all methods": {"on_each_member's_sign": {"agree": 2, "disagree": 0}, "on_each_pair's_order": {"agree": 0, "disagree": 0, "too_close_to_tell": 1}}, "HSE06 against r²SCAN": {"on_each_member's_sign": {"agree": 2, "disagree": 0}, "on_each_pair's_order": {"agree": 0, "disagree": 0, "too_close_to_tell": 1}, "mean_difference": -0.035, "mean_absolute_difference_as_percent_of_the_mean_size": 2.0, "mean_absolute_difference_in_changes_between_members_as_percent_of_their_mean_size": null}, "PBEsol against r²SCAN": {"on_each_member's_sign": {"agree": 2, "disagree": 0}, "on_each_pair's_order": {"agree": 0, "disagree": 0, "too_close_to_tell": 1}, "mean_difference": -0.035, "mean_absolute_difference_as_percent_of_the_mean_size": 2.0, "mean_absolute_difference_in_changes_between_members_as_percent_of_their_mean_size": null}}}, {"quantity": "F 1s binding energy from the clean face's vacuum level, in eV", "methods_and_checks": ["Plane-wave PAW DFT in VASP 6.6.1, as the difference of total energies with and without a core hole, corrected on a surface for the hole's periodic images. Each functional takes the same structure, which r²SCAN+rVV10 in our DFT code relaxed, mostly from a learned potential's proposal. Each element's binding energies are tied to one measured line, so the functionals' agreement on their size shows little, and it's their changes between members that test them. The runs have a frozen core, and on our test molecules r²SCAN's 2p shifts of Al, Si, P and S were on average 6 to 7% larger than all-electron PySCF's, by up to 0.6 eV, and some metals' were off by as large a share or more. A small shift whose initial- and final-state parts nearly cancel can be off by a larger one. A member with unlike atoms of an element gives the sort that its note names. Unless the quantity names an element, that atom can be of another element from one member to the next, as the one that binds comes first. Outside metals each face has its own zero, its vacuum level, so a change of binding energy between faces includes that of their potentials, and spectra wouldn't show it as it stands. Members can differ in their site and coverage, and their own records have the known errors."], "members": [{"member": "bare monoclinic HfO₂(-111)", "note": "1s of F in C2F3O2, bonded to C; its sort is unchecked against measurements", "r²SCAN": 693.21, "HSE06": 693.27, "PBEsol": 693.16}, {"member": "hydroxylated monoclinic HfO₂(-111), with 2.3 terminal OH and 2.3 bridging OH per nm²", "note": "1s of F in C2F3O2, bonded to C; its sort is unchecked against measurements", "r²SCAN": 693.55, "HSE06": 693.62, "PBEsol": 693.47}], "agreement": {"margin": 0.1, "all methods": {"on_each_member's_sign": {"agree": 2, "disagree": 0}, "on_each_pair's_order": {"agree": 1, "disagree": 0}}, "HSE06 against r²SCAN": {"on_each_member's_sign": {"agree": 2, "disagree": 0}, "on_each_pair's_order": {"agree": 1, "disagree": 0}, "mean_difference": 0.065, "mean_absolute_difference_as_percent_of_the_mean_size": 0.0, "mean_absolute_difference_in_changes_between_members_as_percent_of_their_mean_size": 2.9}, "PBEsol against r²SCAN": {"on_each_member's_sign": {"agree": 2, "disagree": 0}, "on_each_pair's_order": {"agree": 1, "disagree": 0}, "mean_difference": -0.065, "mean_absolute_difference_as_percent_of_the_mean_size": 0.0, "mean_absolute_difference_in_changes_between_members_as_percent_of_their_mean_size": 8.8}}}, {"quantity": "shift from free CF3COOH's F bonded to C, in eV", "methods_and_checks": ["Plane-wave PAW DFT in VASP 6.6.1, as the difference of total energies with and without a core hole, corrected on a surface for the hole's periodic images. Each functional takes the same structure, which r²SCAN+rVV10 in our DFT code relaxed, mostly from a learned potential's proposal. Each element's binding energies are tied to one measured line, so the functionals' agreement on their size shows little, and it's their changes between members that test them. The runs have a frozen core, and on our test molecules r²SCAN's 2p shifts of Al, Si, P and S were on average 6 to 7% larger than all-electron PySCF's, by up to 0.6 eV, and some metals' were off by as large a share or more. A small shift whose initial- and final-state parts nearly cancel can be off by a larger one. A member with unlike atoms of an element gives the sort that its note names. Unless the quantity names an element, that atom can be of another element from one member to the next, as the one that binds comes first. Outside metals each face has its own zero, its vacuum level, so a change of binding energy between faces includes that of their potentials, and spectra wouldn't show it as it stands. Members can differ in their site and coverage, and their own records have the known errors."], "members": [{"member": "bare monoclinic HfO₂(-111)", "note": "1s of F in C2F3O2, bonded to C; counted from free CF3COOH's F bonded to C; its sort is unchecked against measurements", "r²SCAN": -1.36, "HSE06": -1.35, "PBEsol": -1.38}, {"member": "hydroxylated monoclinic HfO₂(-111), with 2.3 terminal OH and 2.3 bridging OH per nm²", "note": "1s of F in C2F3O2, bonded to C; counted from free CF3COOH's F bonded to C; its sort is unchecked against measurements", "r²SCAN": -1.02, "HSE06": -1.0, "PBEsol": -1.07}], "agreement": {"margin": 0.1, "all methods": {"on_each_member's_sign": {"agree": 2, "disagree": 0}, "on_each_pair's_order": {"agree": 1, "disagree": 0}}, "HSE06 against r²SCAN": {"on_each_member's_sign": {"agree": 2, "disagree": 0}, "on_each_pair's_order": {"agree": 1, "disagree": 0}, "mean_difference": 0.015, "mean_absolute_difference_as_percent_of_the_mean_size": 1.3, "mean_absolute_difference_in_changes_between_members_as_percent_of_their_mean_size": 2.9}, "PBEsol against r²SCAN": {"on_each_member's_sign": {"agree": 2, "disagree": 0}, "on_each_pair's_order": {"agree": 1, "disagree": 0}, "mean_difference": -0.035, "mean_absolute_difference_as_percent_of_the_mean_size": 2.9, "mean_absolute_difference_in_changes_between_members_as_percent_of_their_mean_size": 8.8}}}, {"quantity": "C 1s binding energy from the clean face's vacuum level, in eV", "methods_and_checks": ["Plane-wave PAW DFT in VASP 6.6.1, as the difference of total energies with and without a core hole, corrected on a surface for the hole's periodic images. Each functional takes the same structure, which r²SCAN+rVV10 in our DFT code relaxed, mostly from a learned potential's proposal. Each element's binding energies are tied to one measured line, so the functionals' agreement on their size shows little, and it's their changes between members that test them. The runs have a frozen core, and on our test molecules r²SCAN's 2p shifts of Al, Si, P and S were on average 6 to 7% larger than all-electron PySCF's, by up to 0.6 eV, and some metals' were off by as large a share or more. A small shift whose initial- and final-state parts nearly cancel can be off by a larger one. A member with unlike atoms of an element gives the sort that its note names. Unless the quantity names an element, that atom can be of another element from one member to the next, as the one that binds comes first. Outside metals each face has its own zero, its vacuum level, so a change of binding energy between faces includes that of their potentials, and spectra wouldn't show it as it stands. Members can differ in their site and coverage, and their own records have the known errors."], "members": [{"member": "bare monoclinic HfO₂(-111)", "note": "1s of C in C2F3O2, bonded to 2 O and C; its own record has a doubt; its sort is unchecked against measurements. Its energy was slow to settle, probably as electrons drifted into a level that the hole pulls down, so every functional's value may include some or all of that transfer.", "r²SCAN": 294.27, "HSE06": 294.66, "PBEsol": 294.06}, {"member": "hydroxylated monoclinic HfO₂(-111), with 2.3 terminal OH and 2.3 bridging OH per nm²", "note": "1s of C in C2F3O2, bonded to 2 O and C; its own record has a doubt; its sort is unchecked against measurements. Its energy was slow to settle, probably as electrons drifted into a level that the hole pulls down, so every functional's value may include some or all of that transfer.", "r²SCAN": 294.29, "HSE06": 294.68, "PBEsol": 294.05}], "agreement": {"margin": 0.1, "all methods": {"on_each_member's_sign": {"agree": 2, "disagree": 0}, "on_each_pair's_order": {"agree": 0, "disagree": 0, "too_close_to_tell": 1}}, "HSE06 against r²SCAN": {"on_each_member's_sign": {"agree": 2, "disagree": 0}, "on_each_pair's_order": {"agree": 0, "disagree": 0, "too_close_to_tell": 1}, "mean_difference": 0.39, "mean_absolute_difference_as_percent_of_the_mean_size": 0.1, "mean_absolute_difference_in_changes_between_members_as_percent_of_their_mean_size": null}, "PBEsol against r²SCAN": {"on_each_member's_sign": {"agree": 2, "disagree": 0}, "on_each_pair's_order": {"agree": 0, "disagree": 0, "too_close_to_tell": 1}, "mean_difference": -0.225, "mean_absolute_difference_as_percent_of_the_mean_size": 0.1, "mean_absolute_difference_in_changes_between_members_as_percent_of_their_mean_size": null}}}, {"quantity": "shift from free CF3COOH's C bonded to 2 O and C, in eV", "methods_and_checks": ["Plane-wave PAW DFT in VASP 6.6.1, as the difference of total energies with and without a core hole, corrected on a surface for the hole's periodic images. Each functional takes the same structure, which r²SCAN+rVV10 in our DFT code relaxed, mostly from a learned potential's proposal. Each element's binding energies are tied to one measured line, so the functionals' agreement on their size shows little, and it's their changes between members that test them. The runs have a frozen core, and on our test molecules r²SCAN's 2p shifts of Al, Si, P and S were on average 6 to 7% larger than all-electron PySCF's, by up to 0.6 eV, and some metals' were off by as large a share or more. A small shift whose initial- and final-state parts nearly cancel can be off by a larger one. A member with unlike atoms of an element gives the sort that its note names. Unless the quantity names an element, that atom can be of another element from one member to the next, as the one that binds comes first. Outside metals each face has its own zero, its vacuum level, so a change of binding energy between faces includes that of their potentials, and spectra wouldn't show it as it stands. Members can differ in their site and coverage, and their own records have the known errors."], "members": [{"member": "bare monoclinic HfO₂(-111)", "note": "1s of C in C2F3O2, bonded to 2 O and C; counted from free CF3COOH's C bonded to 2 O and C; its own record has a doubt; its sort is unchecked against measurements. Its energy was slow to settle, probably as electrons drifted into a level that the hole pulls down, so every functional's value may include some or all of that transfer.", "r²SCAN": -2.13, "HSE06": -1.99, "PBEsol": -2.18}, {"member": "hydroxylated monoclinic HfO₂(-111), with 2.3 terminal OH and 2.3 bridging OH per nm²", "note": "1s of C in C2F3O2, bonded to 2 O and C; counted from free CF3COOH's C bonded to 2 O and C; its own record has a doubt; its sort is unchecked against measurements. Its energy was slow to settle, probably as electrons drifted into a level that the hole pulls down, so every functional's value may include some or all of that transfer.", "r²SCAN": -2.1, "HSE06": -1.97, "PBEsol": -2.19}], "agreement": {"margin": 0.1, "all methods": {"on_each_member's_sign": {"agree": 2, "disagree": 0}, "on_each_pair's_order": {"agree": 0, "disagree": 0, "too_close_to_tell": 1}}, "HSE06 against r²SCAN": {"on_each_member's_sign": {"agree": 2, "disagree": 0}, "on_each_pair's_order": {"agree": 0, "disagree": 0, "too_close_to_tell": 1}, "mean_difference": 0.135, "mean_absolute_difference_as_percent_of_the_mean_size": 6.4, "mean_absolute_difference_in_changes_between_members_as_percent_of_their_mean_size": null}, "PBEsol against r²SCAN": {"on_each_member's_sign": {"agree": 2, "disagree": 0}, "on_each_pair's_order": {"agree": 0, "disagree": 0, "too_close_to_tell": 1}, "mean_difference": -0.07, "mean_absolute_difference_as_percent_of_the_mean_size": 3.3, "mean_absolute_difference_in_changes_between_members_as_percent_of_their_mean_size": null}}}, {"quantity": "shift from free CF3COOH's C bonded to 3 F and C, in eV", "methods_and_checks": ["Plane-wave PAW DFT in VASP 6.6.1, as the difference of total energies with and without a core hole, corrected on a surface for the hole's periodic images. Each functional takes the same structure, which r²SCAN+rVV10 in our DFT code relaxed, mostly from a learned potential's proposal. Each element's binding energies are tied to one measured line, so the functionals' agreement on their size shows little, and it's their changes between members that test them. The runs have a frozen core, and on our test molecules r²SCAN's 2p shifts of Al, Si, P and S were on average 6 to 7% larger than all-electron PySCF's, by up to 0.6 eV, and some metals' were off by as large a share or more. A small shift whose initial- and final-state parts nearly cancel can be off by a larger one. A member with unlike atoms of an element gives the sort that its note names. Unless the quantity names an element, that atom can be of another element from one member to the next, as the one that binds comes first. Outside metals each face has its own zero, its vacuum level, so a change of binding energy between faces includes that of their potentials, and spectra wouldn't show it as it stands. Members can differ in their site and coverage, and their own records have the known errors."], "members": [{"member": "bare monoclinic HfO₂(-111)", "note": "1s of C in C2F3O2, bonded to 3 F and C; counted from free CF3COOH's C bonded to 3 F and C; its sort is unchecked against measurements", "r²SCAN": -1.61, "HSE06": -1.57, "PBEsol": -1.62}, {"member": "hydroxylated monoclinic HfO₂(-111), with 2.3 terminal OH and 2.3 bridging OH per nm²", "note": "1s of C in C2F3O2, bonded to 3 F and C; counted from free CF3COOH's C bonded to 3 F and C; its sort is unchecked against measurements", "r²SCAN": -1.43, "HSE06": -1.38, "PBEsol": -1.47}], "agreement": {"margin": 0.1, "all methods": {"on_each_member's_sign": {"agree": 2, "disagree": 0}, "on_each_pair's_order": {"agree": 1, "disagree": 0}}, "HSE06 against r²SCAN": {"on_each_member's_sign": {"agree": 2, "disagree": 0}, "on_each_pair's_order": {"agree": 1, "disagree": 0}, "mean_difference": 0.045, "mean_absolute_difference_as_percent_of_the_mean_size": 3.0, "mean_absolute_difference_in_changes_between_members_as_percent_of_their_mean_size": 5.6}, "PBEsol against r²SCAN": {"on_each_member's_sign": {"agree": 2, "disagree": 0}, "on_each_pair's_order": {"agree": 1, "disagree": 0}, "mean_difference": -0.025, "mean_absolute_difference_as_percent_of_the_mean_size": 1.6, "mean_absolute_difference_in_changes_between_members_as_percent_of_their_mean_size": 16.7}}}, {"quantity": "shift from the substrate's own line, of a surface atom that the species has changed, in eV", "methods_and_checks": ["Plane-wave PAW DFT in VASP 6.6.1, as the difference of total energies with and without a core hole, corrected on a surface for the hole's periodic images. Each functional takes the same structure, which r²SCAN+rVV10 in our DFT code relaxed, mostly from a learned potential's proposal. Each element's binding energies are tied to one measured line, so the functionals' agreement on their size shows little, and it's their changes between members that test them. The runs have a frozen core, and on our test molecules r²SCAN's 2p shifts of Al, Si, P and S were on average 6 to 7% larger than all-electron PySCF's, by up to 0.6 eV, and some metals' were off by as large a share or more. A small shift whose initial- and final-state parts nearly cancel can be off by a larger one. A member with unlike atoms of an element gives the sort that its note names. Unless the quantity names an element, that atom can be of another element from one member to the next, as the one that binds comes first. Outside metals each face has its own zero, its vacuum level, so a change of binding energy between faces includes that of their potentials, and spectra wouldn't show it as it stands. Members can differ in their site and coverage, and their own records have the known errors."], "members": [{"member": "bare monoclinic HfO₂(-111)", "note": "4f7/2 of surface Hf bonded to 6 O, and to O of the species; its sort is unchecked against measurements", "r²SCAN": 0.03, "HSE06": 0.05, "PBEsol": 0.02}, {"member": "hydroxylated monoclinic HfO₂(-111), with 2.3 terminal OH and 2.3 bridging OH per nm²", "note": "4f7/2 of surface Hf bonded to 6 O, and to O of the species; its sort is unchecked against measurements", "r²SCAN": 0.16, "HSE06": 0.17, "PBEsol": 0.14}], "agreement": {"margin": 0.1, "all methods": {"on_each_member's_sign": {"agree": 1, "disagree": 0, "too_close_to_tell": 1}, "on_each_pair's_order": {"agree": 1, "disagree": 0}}, "HSE06 against r²SCAN": {"on_each_member's_sign": {"agree": 1, "disagree": 0, "too_close_to_tell": 1}, "on_each_pair's_order": {"agree": 1, "disagree": 0}, "mean_difference": 0.015, "mean_absolute_difference_as_percent_of_the_mean_size": null, "mean_absolute_difference_in_changes_between_members_as_percent_of_their_mean_size": 7.7}, "PBEsol against r²SCAN": {"on_each_member's_sign": {"agree": 1, "disagree": 0, "too_close_to_tell": 1}, "on_each_pair's_order": {"agree": 1, "disagree": 0}, "mean_difference": -0.015, "mean_absolute_difference_as_percent_of_the_mean_size": null, "mean_absolute_difference_in_changes_between_members_as_percent_of_their_mean_size": 7.7}}}]}